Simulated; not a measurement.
{"material": "amorphous SiO₂/largely crystalline HfO₂ with an oxide layer of 50% Al and 50% Sn", "family": "dipole layers between amorphous silica and largely crystalline hafnia", "design": {"dopant": "Al", "codopant": "Sn", "share": 50}, "added_cations_1e14_per_cm2": {"Al": 3.63, "Sn": 3.63}, "method": "Learned potentials made this structure. NEP89 quenched the two films, and PET-MAD relaxed them, and then, with every mass set to 25 u, melted the middle of the stack at 5000 K, held it at 3200 K for 4.5 ps, cooled it to 1400 K in 9 ps and then to 100 K, and relaxed it. r²SCAN at 500 eV (PAW, Γ point, dipole correction) then relaxed it for up to 12 steps, towards 0.12 eV/Å. Atoms tagged 0 stayed where the potentials put them, and those tagged 2 moved as one body. The undoped stacks' and crystalline oxides' values were calculated beforehand in the DFT code, with the same PAW files. A threshold shift is the vacuum step of a blank, which is the same stack with a layer of HfO₂, less this stack's.", "check_against_measurements": "This method missed its check: for six elements, differences between mean shifts were 0.32 V off, where 0.25 was allowed and predicting no change gives 0.44. That supports a large change's direction, and not its size. The other quantities are unchecked. Measured with Al alone, in other stacks: +40 mV for each 10¹⁴/cm² (Suarez-Segovia et al., IEEE Electron Device Letters), and +0.12 V for 0.56 nm of its oxide (Zheng et al., IEEE Transactions on Electron Devices, 2022). No measured shift was compared for Sn.", "limits": "There is no silicon channel, gate metal or fixed charge, and the layer was put at the interface by hand. The potentials have no explicit long-range electrostatics. PET-MAD's energies favour large dipoles more than r²SCAN's do, so it probably exaggerates differences between layers. The slab's free faces can set its gap. The melt's height is fixed by an assumed volume for each oxide, which the added thickness mostly repeats.", "note": "This is one small glass. Its step scatters from glass to glass by 0.6 to 1.2 V, depending on the layer, so only the mean of many is a prediction. A state's shares are as the DFT code divides it among the atoms, and another division would give other shares.", "zero_of_the_shifts": "The blank only adds HfO₂ to HfO₂, which should shift nothing, yet its vacuum step lies 0.26 ± 0.05 V from that of the stack with no layer, for an unknown cause. So the zero of these shifts is unsure by about that much, and those from the blank were mostly more negative than the measured ones.", "threshold_shift_of_all_cells_V": {"mean": 0.034, "standard_error": 0.079, "cells": 118, "mean_from_the_stack_with_no_layer": 0.298}, "left_out_of_the_mean_because": "the gap was under 0.2 eV", "r2SCAN": {"vacuum_step_hafnia_less_silica_eV": -0.27, "slab_gap_eV": 0.027, "highest_filled_state_shares": {"O": 0.86, "Si": 0.01, "Hf": 0.03, "Sn": 0.1, "Al": 0.0}, "lowest_empty_state_shares": {"O": 0.65, "Si": 0.02, "Hf": 0.01, "Sn": 0.32, "Al": 0.01}, "threshold_shift_V": -1.125, "largest_force_left_eV_per_angstrom": 0.745, "dopants": {"Al": {"effective_coordination_number": 3.79, "oxygen_bond_angstrom": 1.747, "share_of_its_oxygens_on_Si": 0.36, "share_of_its_oxygens_on_Hf": 0.57}, "Sn": {"effective_coordination_number": 4.16, "oxygen_bond_angstrom": 2.016, "share_of_its_oxygens_on_Si": 0.33, "share_of_its_oxygens_on_Hf": 0.67}}, "Si_O_Si_bridges": 40, "oxygens_on_one_Si": 16, "O_O_bonds": 0}, "structure_from_the_learned_potentials": {"cell_angstrom": [10.5, 10.5, 29.0], "elements": "O O Si O Si O O O O O Si Si O O O O O O O Si O O Si O O O O O Si O O O O Si O Si O Si O O Si O O O Si O O O Si O Si Si Si Si Si O O O O O O O O O Si Si Si Si O Si O Si O O O Hf O O O O O O O Hf Hf O O O O O Hf Hf O O O O O O Hf Hf O O Hf O Hf O O Hf Hf O Hf Hf O O Hf O Hf O O Hf O O O O O O Hf O Hf O O Hf O O O Hf O Hf Hf O O Hf Hf O O Sn O O O Al O O Al O Al O Al Sn O O O Sn O O O Sn", "tags": "1110110010000111110001001100101010111010100110110100000000110000011111112122121211122221112122111121111112211221122212222121222211221112112221121111111111111111111111", "positions_angstrom": [[2.945, 3.302, 12.228], [10.204, 4.716, 9.58], [2.185, 0.44, 9.601], [2.556, 7.418, 8.798], [0.083, 1.669, 11.51], [4.451, 9.651, 16.409], [2.048, 0.667, 7.971], [3.734, 3.728, 6.038], [1.385, 9.563, 9.959], [0.396, 8.59, 7.754], [4.088, 7.032, 8.448], [5.14, 9.681, 6.919], [4.251, 5.845, 7.36], [2.967, 1.085, 14.799], [5.769, 3.176, 12.516], [8.28, 5.596, 13.286], [0.26, 7.287, 9.985], [0.268, 5.703, 12.03], [7.866, 5.01, 7.649], [4.957, 4.532, 6.722], [5.914, 10.472, 8.12], [8.278, 10.446, 9.362], [1.022, 4.642, 8.612], [4.654, 8.32, 7.658], [6.651, 1.693, 10.571], [6.126, 9.368, 10.345], [7.579, 8.41, 7.949], [7.849, 2.363, 8.388], [5.554, 3.477, 15.769], [9.134, 9.117, 5.877], [0.119, 2.87, 12.566], [1.551, 3.405, 7.7], [7.008, 4.153, 10.078], [1.189, 8.236, 9.102], [4.682, 0.488, 12.342], [10.058, 5.97, 10.631], [4.147, 8.44, 11.6], [7.139, 3.821, 8.468], [3.704, 5.753, 11.69], [9.204, 5.132, 5.506], [3.28, 4.316, 10.992], [6.347, 9.361, 5.844], [3.873, 10.435, 6.246], [2.23, 4.71, 9.765], [4.729, 9.922, 11.112], [7.524, 7.031, 5.762], [6.162, 6.73, 12.076], [1.431, 1.548, 10.513], [2.306, 0.413, 6.388], [3.724, 0.103, 9.981], [7.704, 5.474, 6.1], [7.001, 9.549, 8.944], [0.225, 5.644, 5.893], [2.143, 3.384, 6.158], [7.676, 8.526, 6.324], [5.615, 3.677, 7.939], [6.231, 4.824, 5.694], [2.024, 1.841, 5.654], [4.994, 6.739, 9.722], [9.359, 2.008, 10.499], [0.423, 7.21, 5.437], [0.58, 5.734, 7.487], [1.295, 9.807, 5.722], [1.266, 4.502, 5.329], [0.193, 8.676, 6.162], [4.75, 6.943, 11.328], [7.768, 6.72, 12.259], [8.054, 1.505, 9.752], [8.521, 6.474, 10.841], [5.987, 3.162, 10.927], [4.529, 3.544, 10.281], [0.705, 7.798, 15.508], [9.275, 6.804, 21.837], [2.228, 0.61, 17.304], [7.525, 9.557, 23.61], [5.778, 8.268, 23.23], [1.959, 8.783, 15.567], [2.279, 4.284, 21.647], [4.162, 0.097, 19.998], [4.029, 1.874, 23.669], [7.564, 2.923, 19.226], [4.008, 5.585, 20.007], [6.172, 8.69, 14.956], [9.281, 3.026, 23.235], [0.527, 0.44, 22.136], [5.783, 4.276, 21.65], [0.531, 1.874, 23.664], [5.881, 0.852, 18.004], [6.452, 6.335, 17.634], [7.545, 0.224, 20.028], [9.276, 8.269, 23.229], [9.116, 4.133, 19.505], [4.022, 9.558, 23.604], [7.526, 7.117, 23.657], [3.762, 2.766, 19.58], [9.662, 8.01, 19.252], [4.757, 8.04, 18.6], [0.468, 3.256, 19.313], [7.527, 5.685, 22.13], [4.2, 2.238, 13.374], [6.631, 4.528, 15.324], [6.936, 9.096, 17.432], [5.77, 6.465, 19.524], [0.488, 0.38, 20.014], [5.295, 7.708, 16.562], [4.024, 7.119, 23.656], [4.027, 4.314, 23.602], [2.323, 0.054, 19.245], [8.329, 7.215, 17.83], [0.522, 9.56, 23.601], [4.025, 5.688, 22.13], [6.261, 0.065, 16.093], [7.509, 5.497, 20.078], [7.531, 1.872, 23.671], [4.028, 0.44, 22.142], [0.529, 4.315, 23.598], [2.253, 4.191, 19.316], [5.781, 9.527, 21.652], [2.278, 6.807, 21.832], [5.781, 3.023, 23.237], [2.28, 1.555, 21.848], [9.214, 5.48, 18.064], [5.777, 6.801, 21.84], [0.705, 5.67, 20.05], [2.274, 9.53, 21.646], [9.279, 4.28, 21.647], [2.28, 3.026, 23.233], [5.78, 1.551, 21.855], [0.948, 7.126, 18.696], [8.066, 10.288, 15.146], [9.278, 1.555, 21.851], [7.528, 0.438, 22.143], [0.053, 1.316, 15.39], [1.642, 3.812, 14.752], [8.115, 7.048, 15.697], [2.276, 8.271, 23.226], [2.176, 5.795, 17.84], [5.919, 9.633, 19.299], [0.526, 5.69, 22.125], [7.532, 4.313, 23.605], [9.271, 9.53, 21.65], [9.294, 9.947, 19.45], [0.095, 4.516, 13.653], [0.527, 7.119, 23.652], [9.469, 4.377, 15.204], [0.02, 8.823, 12.5], [7.128, 8.022, 19.667], [0.004, 7.51, 16.939], [2.04, 8.716, 18.888], [7.931, 8.528, 14.641], [4.024, 6.495, 15.781], [10.28, 0.278, 12.259], [9.673, 10.437, 15.832], [9.534, 10.238, 17.547], [2.896, 10.168, 15.91], [8.251, 8.177, 12.904], [8.07, 5.352, 15.032], [5.632, 2.604, 18.965], [5.803, 1.901, 15.264], [5.285, 3.655, 17.346], [2.38, 3.488, 17.227], [1.649, 2.172, 15.976], [4.147, 3.736, 14.953], [10.043, 8.825, 14.823], [1.119, 6.368, 14.838], [2.666, 5.12, 15.922]]}, "structure_after_r2SCAN": {"cell_angstrom": [10.5, 10.5, 29.0], "elements": "O O Si O Si O O O O O Si Si O O O O O O O Si O O Si O O O O O Si O O O O Si O Si O Si O O Si O O O Si O O O Si O Si Si Si Si Si O O O O O O O O O Si Si Si Si O Si O Si O O O Hf O O O O O O O Hf Hf O O O O O Hf Hf O O O O O O Hf Hf O O Hf O Hf O O Hf Hf O Hf Hf O O Hf O Hf O O Hf O O O O O O Hf O Hf O O Hf O O O Hf O Hf Hf O O Hf Hf O O Sn O O O Al O O Al O Al O Al Sn O O O Sn O O O Sn", "tags": "1110110010000111110001001100101010111010100110110100000000110000011111112122121211122221112122111121111112211221122212222121222211221112112221121111111111111111111111", "positions_angstrom": [[2.847, 3.509, 12.33], [10.217, 4.688, 9.582], [2.239, 0.412, 9.569], [2.556, 7.418, 8.798], [0.142, 1.529, 11.471], [4.901, 9.44, 16.444], [2.048, 0.667, 7.971], [3.734, 3.728, 6.038], [1.431, 9.544, 9.967], [0.396, 8.59, 7.754], [4.088, 7.032, 8.448], [5.14, 9.681, 6.919], [4.251, 5.845, 7.36], [3.3, 0.921, 14.844], [5.726, 3.097, 12.494], [7.953, 5.418, 13.027], [0.252, 7.344, 10.086], [0.218, 5.747, 12.049], [7.866, 5.01, 7.649], [4.957, 4.532, 6.722], [5.914, 10.472, 8.12], [8.29, 10.431, 9.347], [1.022, 4.642, 8.612], [4.654, 8.32, 7.658], [6.664, 1.659, 10.549], [6.138, 9.357, 10.343], [7.579, 8.41, 7.949], [7.849, 2.363, 8.388], [6.202, 3.089, 15.696], [9.134, 9.117, 5.877], [0.303, 2.666, 12.546], [1.551, 3.405, 7.7], [6.958, 4.132, 10.082], [1.189, 8.236, 9.102], [4.664, 0.493, 12.291], [10.035, 5.929, 10.616], [4.075, 8.479, 11.528], [7.139, 3.821, 8.468], [3.737, 5.79, 11.65], [9.204, 5.132, 5.506], [3.293, 4.353, 10.981], [6.347, 9.361, 5.844], [3.873, 10.435, 6.246], [2.226, 4.744, 9.771], [4.738, 9.934, 11.07], [7.524, 7.031, 5.762], [6.162, 6.948, 11.974], [1.489, 1.495, 10.496], [2.306, 0.413, 6.388], [3.779, 0.1, 9.905], [7.704, 5.474, 6.1], [7.001, 9.549, 8.944], [0.225, 5.644, 5.893], [2.143, 3.384, 6.158], [7.676, 8.526, 6.324], [5.615, 3.677, 7.939], [6.231, 4.824, 5.694], [2.024, 1.841, 5.654], [5.014, 6.741, 9.697], [9.392, 1.924, 10.512], [0.423, 7.21, 5.437], [0.58, 5.734, 7.487], [1.295, 9.807, 5.722], [1.266, 4.502, 5.329], [0.193, 8.676, 6.162], [4.726, 7.012, 11.277], [7.721, 6.609, 12.044], [8.07, 1.487, 9.741], [8.487, 6.41, 10.635], [5.965, 3.101, 10.918], [4.469, 3.455, 10.31], [1.472, 7.426, 15.105], [9.877, 6.292, 21.555], [2.569, 0.044, 17.264], [8.128, 9.044, 23.328], [6.38, 7.756, 22.948], [2.669, 8.471, 15.229], [2.882, 3.772, 21.365], [4.732, -0.384, 19.73], [4.631, 1.362, 23.387], [8.292, 2.521, 19.032], [4.595, 5.073, 19.704], [6.384, 8.456, 14.749], [9.884, 2.513, 22.953], [1.129, -0.072, 21.854], [6.385, 3.764, 21.368], [1.133, 1.362, 23.382], [6.551, 0.507, 17.875], [6.954, 6.025, 17.312], [8.157, -0.25, 19.768], [9.878, 7.756, 22.947], [9.862, 3.756, 19.181], [4.625, 9.046, 23.323], [8.129, 6.604, 23.375], [4.491, 2.358, 19.531], [10.19, 7.546, 18.982], [5.258, 7.634, 18.486], [1.048, 2.756, 18.552], [8.129, 5.173, 21.848], [4.176, 2.183, 13.374], [7.436, 3.949, 15.279], [7.352, 8.67, 17.172], [6.337, 5.991, 19.22], [1.111, -0.143, 19.731], [5.649, 7.436, 16.441], [4.626, 6.606, 23.374], [4.629, 3.801, 23.32], [2.892, -0.813, 19.106], [8.792, 6.991, 17.504], [1.125, 9.047, 23.319], [4.628, 5.175, 21.848], [6.701, -0.224, 15.962], [8.051, 4.997, 19.764], [8.133, 1.36, 23.389], [4.63, -0.072, 21.86], [1.131, 3.803, 23.316], [2.976, 3.671, 19.115], [6.383, 9.014, 21.37], [2.88, 6.294, 21.55], [6.384, 2.51, 22.955], [2.882, 1.042, 21.566], [9.836, 5.247, 17.808], [6.379, 6.288, 21.558], [1.184, 5.018, 19.769], [2.877, 9.018, 21.365], [9.882, 3.767, 21.365], [2.882, 2.514, 22.951], [6.382, 1.039, 21.573], [1.255, 6.44, 18.296], [8.531, 9.852, 14.914], [9.88, 1.042, 21.569], [8.131, -0.075, 21.862], [0.414, 0.976, 15.466], [2.093, 3.366, 14.916], [8.546, 6.812, 15.369], [2.878, 7.758, 22.944], [2.713, 5.22, 17.634], [6.486, 9.23, 19.095], [1.128, 5.177, 21.843], [8.134, 3.8, 23.323], [9.873, 9.017, 21.368], [9.901, 9.462, 19.236], [0.963, 4.328, 13.457], [1.13, 6.607, 23.37], [10.079, 4.517, 14.688], [-0.018, 8.633, 12.326], [7.711, 7.543, 19.346], [0.667, 7.095, 16.464], [2.49, 7.908, 18.638], [8.061, 8.214, 14.432], [4.533, 6.106, 15.657], [10.339, 0.075, 12.184], [10.136, 9.969, 15.618], [9.903, 9.471, 17.255], [3.378, 9.913, 15.789], [8.495, 8.007, 12.683], [8.488, 5.129, 14.656], [6.335, 2.24, 18.901], [6.279, 1.538, 15.171], [5.967, 3.314, 17.28], [3.322, 2.906, 17.17], [1.926, 1.795, 16.315], [4.788, 3.492, 14.898], [10.803, 8.487, 14.36], [1.939, 6.053, 14.383], [3.362, 4.596, 15.867]]}, "run_times": ["melt and quench of 2 cells with the learned potential PET-MAD, 64 runs (166 atoms): 2,218 to 4,771 s each on 4 vCPUs (AMD EPYC, Intel Xeon).", "r²SCAN relaxation, 128 runs (166 atoms): 93 to 1,556 s each on 16 vCPUs (AMD EPYC, Intel Xeon).", "HSE06 single point, 4 runs (166 atoms): 420 to 564 s each on 16 vCPUs (AMD EPYC)."]}